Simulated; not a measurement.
{"formula": "CrRu2Ir", "space_group": "P4/mmm", "property": "Bader charges", "method": {"name": "r²SCAN, with Bader's analysis of the density", "program": "our DFT code", "known_error": "In our tests on over 100 crystals, our DFT code's and VASP's mean charges of an element differed by 0.01 e in the median, and by about 0.3 e at most, in perchlorates, where our DFT code's match a calculation with all the electrons."}, "notes": ["A Bader charge is not an oxidation state: in a salt it's usually smaller, and in an alloy it also counts how the atoms share the space.", "Our own script averages the atoms' charges, and gives any maximum of the density on a bond between two like atoms of a non-metal or metalloid to those atoms.", "Electrons between the atoms, as in an electride, count as an atom's unless the density has a maximum there.", "The values leave out spin–orbit coupling.", "The remaining notes are on the crystal's structure and ground state.", "r²SCAN puts the magnetic metals Cr, Fe and Co too low in energy beside many of their compounds, so one that has been made can seem unstable, most of all where that element is among its competing phases.", "The magnetic orders were compared without spin–orbit coupling, which is strong on Ru, and can change which is lowest.", "r²SCAN can give a metal moments that are too large, or that the real one lacks, and can choose the wrong order."], "values": {"mean_charges_e": {"Cr": 0.99, "Ru": -0.11, "Ir": -0.77}, "mean_basin_volumes_Å3": {"Cr": 9.3, "Ru": 14.2, "Ir": 16.8}}, "structure": {"cell": {"a": 3.782, "c": 3.819}, "sites": [["Cr", "1a", 0, 0, 0], ["Ru", "2e", 0, 0.5, 0.5], ["Ir", "1c", 0.5, 0.5, 0]], "relaxed_in": "r²SCAN", "starting_structure": "a calculated one from the Alexandria database"}, "ground_state": {"method": "r²SCAN", "program": "our DFT code", "energy_above_hull_meV_per_atom": 87, "magnetic_order": "ferrimagnetic"}, "run_times": {"this_property": ["Our DFT code, r²SCAN single point with Bader charges (4 atoms, 3,920 k-points, spin-polarised): 34 s on 4 vCPUs (AMD EPYC)."]}}